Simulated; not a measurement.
{"formula": "Nb2Co21B6", "space_group": "Fm-3m", "property": "a calculation that gave no result", "of": {"calculation": "small strains"}, "method": {"name": "small strains, for the crystal as relaxed in r²SCAN", "program": "The DFT code for the ground state"}, "notes": ["The remaining notes are on the crystal's structure and ground state.", "r²SCAN puts the magnetic metals Cr, Fe and Co too low in energy beside many of their compounds, so one that has been made can seem unstable, most of all where that element is among its competing phases.", "r²SCAN can give a metal moments that are too large, or that the real one lacks, and can choose the wrong order."], "structure": {"cell": {"a": 10.455}, "sites": [["Nb", "8c", 0.25, 0.25, 0.25], ["Co", "4a", 0, 0, 0], ["Co", "32f", 0.3834, 0.3834, 0.3834], ["Co", "48h", 0, 0.1713, 0.1713], ["B", "24e", 0.2743, 0, 0]], "relaxed_in": "r²SCAN", "starting_structure": "a calculated one from the Materials Project"}, "ground_state": {"method": "r²SCAN", "program": "dft", "energy_above_hull_meV_per_atom": 22, "magnetic_order": "ferromagnetic"}, "notes_on_the_results": {"notes": ["A strained cell's electrons did not reach self-consistency."]}, "run_times": {"this_calculation": ["r²SCAN relaxation in a fixed cell for the elastic constants, with its SCF unconverged, 2 runs (29 atoms, 9×9×9 k-mesh, spin-polarised): 11 to 19 min each on 16 vCPUs (AMD EPYC).", "r²SCAN relaxation in a fixed cell for the elastic constants, with its SCF unconverged, 2 runs (29 atoms, 9×9×9 k-mesh, spin-polarised): 95 s to 3.2 min each on one H100 GPU.", "Together these used 8.0 vCPU-hours and 4.8 min of an H100."]}}